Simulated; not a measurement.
{"material": "amorphous Sb₄₃Te₅₇", "family": "infrared chalcogenide glasses", "design": {"base": "Sb", "second": "Te", "second_percent": 57, "third": null, "third_percent": 0, "fourth": null, "fourth_percent": 0}, "nominal_atomic_percent": {"Sb": 43.0, "Te": 57.0}, "method": "A learned potential (a NEP) cooled 6 melts of about 100 atoms (starting temperature 1200 K) at 2.1 to 6.3 K/ps, under 0.3 GPa, and another, PET-MAD, annealed them. r²SCAN+rVV10 then relaxed each glass's atoms and volume at 0 K. The melts were cooled under a load, which was chosen to bring six trial glasses near their measured densities. So fast a quench leaves more disorder than a real glass has, and the composition may really crystallise or unmix. The cells were relaxed in r²SCAN+rVV10 at one k-point, without spin, first by VASP and then more tightly by our DFT code, which moved a cell's atoms by up to 1.02 Å. The density, the neighbours, the spectrum and HSE06's levels are our DFT code's, of the cells as it left them. The moduli, the formation energy and any dielectric constant are VASP's, of the cells as VASP had left them. A cell counts as relaxed if no force is over 0.15 eV/Å. A learned potential proposes how the ions follow a strain or a field, and directions in which it slides are pinned. That can leave one cell's modulus a fifth too high. The moduli are Voigt's averages, an upper bound. Neighbours are counted within 0.4 Å of the sum of their covalent radii but not across four-membered rings, and their means are over the atoms. The mean bond length averages each kind of bond's median. The formation energy is from the elements' crystals and molecules, whose runs had their own cutoff and k-meshes, with no correction. The electrons' responses are plain r²SCAN's. The spectrum is our DFT code's, of independent electrons on a 2×2×2 mesh, with the empty bands raised by HSE06's shift. Tauc's line is fitted where α is 100,000 to 400,000 per cm. The index is at 1550 nm, from that spectrum alone. The index leaves out the defects' absorption, below the Tauc gap or under 0.25 eV in r²SCAN. From that cut up to the foot of the range of Tauc's fit, or to 0.2 eV above the cut if that is higher, ε₂ is capped by a curve of Tauc's form, (1 − cut/E)², which is scaled to meet the spectrum there, so that ε₂ falls to zero with no step. That shape is a choice. The index's standard error holds the cut and the cap still. A nearly gapless cell's index can be a fifth from the others'. The gap between a cell's HSE06 levels is left out where its gap at Γ in r²SCAN+rVV10 is under 0.25 eV, as such a cell may have a lower state with spin. In plain r²SCAN the mean gap of the cells whose HSE06 gaps are given is 0.56 eV at Γ, but 0.35 eV on the spectrum's mesh, so a gap at Γ can overstate a cell's band gap.", "check_against_measurements": {"summary": "Against measurements on chalcogenide films and glasses, this method's mean error, and its root-mean-square error in a change, were: density 3% low and 4% (32 cases, and 1 with no value); Young's modulus 14% low and 20% (32 cases); index 7% high and 11% (18 cases); dielectric constant κ 4% high and 24% (8 cases, and 2 with no value); Tauc gap 22% low and 29% (27 cases). Over amorphous materials of all sorts, they were 1% high and 2% for 50 bond lengths, and 1% high and 13% for 53 coordination numbers. Between like materials the Tauc gap did no better than predicting no change. There were too few cases to judge dielectric constant κ. No formation energy or thermal conductivity was compared. The check didn't have the cap on the spectrum, or our DFT code's relaxation, spectra and levels, so the errors with those are untested.", "properties": {"density": {"bar": "met", "least_change_taken_as_resolved": "10%"}, "Young's modulus": {"bar": "missed, with an error in a change of 20%, against a bar of 13% and 44% for predicting no change", "least_change_taken_as_resolved": "22%"}, "refractive index": {"bar": "missed, with an error in a change of 11%, against a bar of 3.5% and 22% for predicting no change", "least_change_taken_as_resolved": "13%"}, "mean bond length": {"bar": "missed, with an error in a change of 2.7% among films, against a bar of 2% and 22% for predicting no change", "least_change_taken_as_resolved": "4%"}, "mean coordination number": {"bar": "missed, with an error in a change of 13% (15% among films), against a bar of 10% and 69% for predicting no change", "least_change_taken_as_resolved": "17%"}}, "failed": {"Tauc gap, between like materials": "an error in a change of 29%, against a bar of 9% and 24% for predicting no change"}}, "density_g_per_cm3": {"mean": 5.868, "standard_error": 0.023, "cells": 6}, "youngs_modulus_gpa": null, "refractive_index": {"mean": 4.833, "standard_error": 0.078, "cells": 6}, "tauc_gap_ev": {"mean": 0.733, "standard_error": 0.024, "cells": 6}, "mean_coordination": {"mean": 2.627, "standard_error": 0.021, "cells": 6}, "mean_bond_length_angstrom": {"mean": 2.882, "standard_error": 0.004, "cells": 6}, "formation_energy_ev_per_atom": {"mean": 0.011, "standard_error": 0.002, "cells": 6}, "reuss_lower_bound_on_youngs_modulus_gpa": null, "neighbours": {"Sb": {"Sb": {"number": 0.566, "median_distance_angstrom": 2.923}, "Te": {"number": 2.663, "median_distance_angstrom": 2.878}}, "Te": {"Sb": {"number": 2.009, "median_distance_angstrom": 2.878}, "Te": {"number": 0.164, "median_distance_angstrom": 2.869}}}, "spectrum": {"note": "Near and below the gap it includes the defect states that so fast a quench leaves. There one cell's transition can dominate, and so coarse a mesh can exaggerate it.", "photon_energy_ev": [0.2, 0.7, 1.2, 1.7, 2.2, 2.7, 3.2, 3.7], "epsilon_2": [0.0, 3.535, 9.114, 18.777, 23.948, 23.119, 19.197, 14.889]}, "each_cells_hse06_gap_between_levels_at_gamma_ev": [0.757, null, 0.445, 0.832, 0.922, 0.919], "hse06_shift_of_the_spectrum_ev": 0.252, "each_cells_refractive_index": [4.799, 4.621, 4.737, 5.175, 4.796, 4.849], "notes_on_the_results": {"why_null": "Values of youngs_modulus_gpa and reuss_lower_bound_on_youngs_modulus_gpa that aren't known to be sound are left out.", "remarks": ["6 of the 6 melts showed Bragg peaks at first, and ended amorphous only when cooled again, faster.", "Cell 1 gave no response to a field. As VASP had left it, its Born charges missed their sum rule by over 0.1 e an atom, as a stalled run's can, and it is left out.", "Cell 2 gave no response to a field. As VASP had left it, its gap in r²SCAN is under 0.25 eV, which is too narrow for a finite field.", "Cell 3 gave no response to a field. As VASP had left it, its gap in r²SCAN is under 0.25 eV, which is too narrow for a finite field.", "Cell 4 gave no response to a field. The electrons didn't reach self-consistency.", "HSE06's highest filled and lowest empty levels at Γ may be a defect's.", "HSE06's shift is how much further apart it puts the six levels on each side of the gap, on average, than r²SCAN does.", "Tauc's line is fitted to the cells' mean r²SCAN spectrum of independent electrons, raised by HSE06's shift, where α is 100,000 to 400,000 cm⁻¹.", "The cells that have a spectrum have a mean density of 5.868 g/cm³.", "These cells' mean spectrum absorbs at the index's wavelength (α is about 30,000 cm⁻¹, before any cap), so that figure is the real part.", "The index depends on the place and the shape of its cut. With a linear ramp from 0.2 eV below the cut to 0.2 eV above it, in place of the cap, it would be 4.868."]}, "run_times": ["melt and quench on a learned NEP in LAMMPS, and an anneal on PET-MAD-S 1.6, 6 runs (98 to 102 atoms): 1,034 to 1,215 s each on 4 vCPUs (AMD EPYC).", "r²SCAN+rVV10 relaxation in our DFT code, 6 runs (98 to 102 atoms): 55 to 194 s each on 8 vCPUs (AMD EPYC).", "r²SCAN optical spectrum and HSE06 levels in our DFT code, 6 runs (98 to 102 atoms): 120 to 310 s each on 16 vCPUs (AMD EPYC, Intel Xeon)."]}